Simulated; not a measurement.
{"material": "A free film of polar orthorhombic (Pca2₁) Hf0.5Zr0.5O2 with (010) faces, 6 layers of cations thick, in a 1×2 cell, at its crystal's own lattice, bare", "series": ["A free film of polar orthorhombic (Pca2₁) Hf0.5Zr0.5O2 with (010) faces, 6 layers of cations thick, at its crystal's own lattice, bare. What changes is the cell, in which a larger one allows more reconstructions.", "A free film of a compound in the phase polar orthorhombic (Pca2₁) with (010) faces, 6 layers of cations thick, in a 1×2 cell, at its crystal's own lattice, bare. What changes is the compound."], "method": "Plane-wave PAW DFT in VASP 6.6.1, with static nuclei and a 600 eV cutoff, on a neutral periodic film of Hf12Zr12O48 with 14 Å of vacuum and a dipole correction. It was cut from the crystal's r²SCAN+rVV10 structure (indexed on a cell of 5.248, 5.039 and 5.061 Å at 90.0°, 90.2° and 90.0°), with a face of 5.061 × 10.496 Å at 90.2°. Hf and Zr fill alternate planes, which cross the film. Energies are on a 2×1 k-mesh that is shifted off Γ. Levels are on a 2×1 one with Γ, which can miss a band's edge, and so are HSE06's energies, as differences from r²SCAN+rVV10's. One-shot HSE06 is HSE06's energy and levels on r²SCAN+rVV10's orbitals, without self-consistency. There is no vibrational energy, substrate or electrode. The learned potential PET-MAD, with an electrostatic term of ours, relaxed 349 arrangements of a face on 1 cut between the layers of cations, with the inside held, and then 38 whole films. It also relaxed 20 starts made from the forms that like films take at another thickness or strain, in a smaller cell or in a like compound, or from its own with Hf and Zr exchanged. This film comes from such a start. With steps from PET-MAD, r²SCAN+rVV10 relaxed 14 structures, and this is the lowest that keeps the phase. The others ended +0.25, +0.34, +0.43, -0.79, -0.86, +0.87, +0.91, +0.93, +0.97, +1.03, +1.04, +1.11 and -1.19 eV from it. No larger cell was searched, and no other phase unless this film or a like one fell into it. Every atom was free, with no symmetry. The other functionals' values are single points on that structure and on its crystal's. By our own marks, a film keeps its phase if at most a twentieth of its middle layers' bonds break, as few are new, and as vectors they lie within 0.35 Å of the crystal's on average. A bond that moves by over 1.2 Å counts as broken.", "known_errors": ["r²SCAN+rVV10's bare surface energies, as means over Wulff shapes, against 17 measured on oxides, nearly all by calorimetry on powders: 28% off on average (our mark is 25%), and 7 are too large in size; the changes between them are 79% off (mark 50%), and 37 of 49 go the right way. This missed our marks. The measurements disagree too: monoclinic ZrO2 has 3.45 J/m² by its heat of solution (Radha et al., 2009), and 1.93 by that of adsorbing water (Drazin and Castro, 2015).", "r²SCAN+rVV10's shifts of the outer atoms, against 18 from diffraction on TiO2, Al2O3, MgO and ZnO: 64% off on average (our mark is 40%), and 12 are too large in size; 16 of 18 have the right sign. This missed our marks.", "The crystals' ionisation energies in HSE06, one-shot or self-consistent, against 9 from photoemission on oxides and GaN: 7% off on average (our mark is 10%), and 3 are too large in size; the changes between them are 71% off (mark 50%), and 24 of 27 go the right way. This missed our marks.", "A search with twice the effort, from another seed, found a lower form, by over 0.02 J/m², in 0 of 40 bare films that keep their phase. The largest gain was 0.00 J/m², or 0% of their mean surface energy.", "The records give the forms so found, but a film with no such start may have missed as much.", "In PBEsol, Quantum ESPRESSO's energies for each area differ from VASP's by 1.1% on average, in 82 of our bare films.", "On average over the 306 of our bare Hf0.5Zr0.5O2 films that had both, one-shot HSE06 differs from self-consistent HSE06 by 0.2% in the energy for each area, +0.05 eV (+0.6%) in the ionisation energy and +0.13 eV (+2.4%) in the gap."], "doubts": ["Some of these results are doubtful; see the notes after them."], "thickness_at_the_crystal's_density_nm": 1.51, "r²SCAN+rVV10_phase": "Of the 88 bonds that its middle has as cut, it has broken 4, and it has made 0 new. As vectors they lie 0.28 Å from the crystal's. The coordination there is 6.4. So it passes our marks. It is only metastable, as another film that was found lies 1.19 eV a cell (50 meV per cation) lower in r²SCAN+rVV10, at the same lattice. Of the 80 bonds that that one's middle has as cut, it has broken 14, and it has made 11 new. As vectors they lie 0.81 Å from the crystal's. The coordination there is 6.3. So it has left its phase, as it was cut. Of the compound's crystals that we calculated, each turned and strained to fit, the nearest to its middle is tetragonal (P4₂/nmc), with the atoms a root-mean-square 0.37 Å off, and the next is polar orthorhombic (Pca2₁), at 0.46 Å. That is no close fit.", "energies": {"about": "The film's energy over that of its crystal, for the area of its two faces, so it's their mean.", "excess_energy_J_per_m2": {"r²SCAN+rVV10": 2.064, "r²SCAN": 1.783, "PBEsol": 1.674, "LDA": 1.963, "one-shot HSE06": 1.615, "HSE06": 1.611, "spread_as_percent_of_the_main_value": 22}, "the_compound's_usual_phase": "monoclinic (P2₁/c)", "the_film's_energy_over_that_phase's_crystal_meV_per_cation": {"r²SCAN+rVV10": 609.1, "r²SCAN": 547.4, "PBEsol": 517.7, "LDA": 585.9, "one-shot HSE06": 512.3, "HSE06": 511.8}, "its_own_crystal's_part_of_that_meV_per_cation": {"r²SCAN+rVV10": 38.7, "r²SCAN": 54.6, "PBEsol": 55.2, "LDA": 43.3, "one-shot HSE06": 66.1, "HSE06": 66.5}}, "r²SCAN+rVV10_stress": {"about": "The film's stress beyond its crystal's, as the mean of its two faces. It's positive where a face would shrink, and x is along the cell's first axis.", "excess_stress_N_per_m": {"xx": -1.88, "yy": 2.82, "xy": 0.92}}, "r²SCAN+rVV10_polarisation": {"cations'_mean_shift_against_the_anions_along_x_y_and_the_normal_A": {"in_the_crystal": [-0.288, 0.015, 0.0], "in_the_film's_middle": [-0.214, 0.016, -0.014]}, "about_that_shift": "The film's is the crystal's, plus the mean change in each middle cation's offset from the centre of the 8 anions that are its nearest in the unstrained crystal.", "that_shift_in_the_middle_along_the_crystal's_as_percent_of_it": 74}, "levels_eV": {"the_top's_vacuum_over_the_bottom's": {"r²SCAN+rVV10": -0.15, "r²SCAN": -0.15, "PBEsol": -0.15, "LDA": -0.15, "HSE06": -0.15}, "about_the_edges": "Against the vacuum beside each face. The film's own edges are its last filled and first empty levels, wherever in the film they lie. The crystal's edges are those of the bulk, placed by the mean potential at the middle layers' cations, so they leave out surface states and confinement.", "the_film's_own_edges": {"r²SCAN+rVV10": {"top": {"ionisation_energy": 8.02, "electron_affinity": 3.73}, "bottom": {"ionisation_energy": 8.18, "electron_affinity": 3.88}, "gap": 4.29}, "one-shot HSE06": {"top": {"ionisation_energy": 8.79, "electron_affinity": 3.22}, "bottom": {"ionisation_energy": 8.94, "electron_affinity": 3.38}, "gap": 5.57}, "HSE06": {"top": {"ionisation_energy": 8.8, "electron_affinity": 3.36}, "bottom": {"ionisation_energy": 8.95, "electron_affinity": 3.51}, "gap": 5.44}}, "the_crystal's_edges": {"r²SCAN+rVV10": {"top": {"ionisation_energy": 8.16, "electron_affinity": 3.59}, "bottom": {"ionisation_energy": 8.31, "electron_affinity": 3.74}, "gap": 4.57}, "one-shot HSE06": {"top": {"ionisation_energy": 8.91, "electron_affinity": 3.12}, "bottom": {"ionisation_energy": 9.07, "electron_affinity": 3.27}, "gap": 5.8}, "HSE06": {"top": {"ionisation_energy": 8.95, "electron_affinity": 3.24}, "bottom": {"ionisation_energy": 9.1, "electron_affinity": 3.38}, "gap": 5.71}}}, "r²SCAN+rVV10_structure": {"about": "Coordinations are Hoppe's effective ones, with their weighted bond lengths. An anion's charge is Bader's, with its hydrogens'. A face's anions are those down to 1.2 Å under its outer layer of cations.", "space_group_within_0.05_A": "P1", "its_cut_leaves_two_like_faces": true, "the_crystal": {"coordination": 6.8, "bond_A": 2.139, "bader_charge_e": 2.67, "anions": ["8 O on 3 cations at 2.11 Å, -1.33 e", "8 O on 4 cations at 2.18 Å, -1.34 e"]}, "layers_of_cations_from_the_top": {"coordination": [5.0, 6.7, 6.2, 6.6, 6.9, 5.0], "bond_A": [2.053, 2.142, 2.117, 2.137, 2.156, 2.053], "bader_charge_e": [2.59, 2.66, 2.67, 2.67, 2.67, 2.58]}, "spacings_between_them_A": [2.538, 2.518, 2.665, 2.444, 2.587], "their_changes_from_the_crystal's_percent": [-5.8, 7.4, -1.1, 4.3, -4.0], "each_face's_anions_and_any_foreign_ones_inside": {"top": ["4 O on 2 cations at 1.96 Å, -1.22 e", "1 O on 3 cations at 2.12 Å, -1.35 e", "2 O on 4 cations at 2.27 Å, -1.36 e"], "bottom": ["4 O on 2 cations at 1.96 Å, -1.22 e", "2 O on 3 cations at 2.11 Å, -1.34 e", "1 O on 4 cations at 2.24 Å, -1.37 e"]}, "cell_A": [[5.061, 0.0, 0.0], [-0.038, 10.496, 0.0], [0.0, 0.0, 29.2]], "fractional_positions": {"O": "0.3679 0.0850 0.7603; 0.3437 0.3672 0.7532; 0.9432 0.8606 0.7519; 0.5063 0.6326 0.7479; 0.8597 0.1144 0.7005; 0.4371 0.8727 0.6850; 0.0076 0.6330 0.6841; 0.5390 0.3728 0.6718; 0.3707 0.1340 0.6711; 0.0422 0.3926 0.6679; 0.9488 0.8887 0.6592; 0.5035 0.6256 0.6575; 0.0104 0.1282 0.5983; 0.4860 0.9210 0.5968; 0.9982 0.6289 0.5911; 0.5161 0.1666 0.5883; 0.5072 0.4122 0.5844; 0.0116 0.3834 0.5794; 0.4617 0.6884 0.5749; 0.0295 0.8714 0.5723; 0.6280 0.0724 0.5144; 0.1242 0.1883 0.5126; 0.6209 0.5674 0.5101; 0.0852 0.6749 0.4986; 0.1268 0.4361 0.4893; 0.5850 0.8349 0.4890; 0.1207 0.9422 0.4870; 0.6235 0.3268 0.4850; 0.5827 0.6594 0.4232; 0.4967 0.1310 0.4232; 0.9994 0.1287 0.4176; 0.0066 0.3676 0.4115; 0.9943 0.8703 0.4103; 0.0622 0.6217 0.4035; 0.5029 0.3944 0.4026; 0.5081 0.8941 0.4000; 0.5135 0.6137 0.3374; 0.4208 0.1608 0.3367; 0.9267 0.3670 0.3313; 0.9304 0.1108 0.3287; 0.1291 0.8750 0.3279; 0.0172 0.6142 0.3118; 0.6288 0.8427 0.3048; 0.4085 0.3914 0.3019; 0.1325 0.0958 0.2461; 0.9319 0.3612 0.2440; 0.5327 0.6156 0.2428; 0.0988 0.8204 0.2397", "Zr": "0.5404 0.2222 0.7281; 0.7237 0.7503 0.7128; 0.7063 0.0375 0.6374; 0.7879 0.4993 0.6315; 0.7725 0.2513 0.5425; 0.7797 0.7488 0.5401; 0.7563 0.9907 0.4550; 0.7874 0.5064 0.4515; 0.7377 0.2365 0.3751; 0.7804 0.7469 0.3654; 0.7330 0.4897 0.2780; 0.9302 0.9534 0.2739", "Hf": "0.1490 0.9847 0.7172; 0.3085 0.5103 0.7087; 0.2456 0.7760 0.6264; 0.2664 0.2852 0.6238; 0.2589 0.0227 0.5474; 0.2693 0.5330 0.5443; 0.2638 0.2766 0.4549; 0.2738 0.7708 0.4477; 0.2380 0.0238 0.3737; 0.2257 0.4842 0.3602; 0.1422 0.2480 0.2852; 0.3258 0.7258 0.2829"}}, "notes_on_the_results": {"doubts": ["Any faces with which it leaves its phase are passed over, so its faces needn't be those that it has at other thicknesses.", "It lies on another cut of the crystal than the one that breaks the fewest bonds, on which it ended higher or left its phase. Like films may lie on either cut, and a difference between them can be mainly due to that.", "Though it passes our marks, it may lie between the polar and antipolar phases, so its energy and stress aren't counted as its faces' own.", "It isn't the lowest form, as in the face's smallest cell a film that we count as having left this phase lies 0.26 J/m² lower in r²SCAN+rVV10.", "No barrier towards the lower film was calculated, so this one may only rest on a shoulder on the way there."]}, "run_times": ["a crystal's r²SCAN+rVV10 relaxation in VASP, with steps from PET-MAD, 5 runs (12 to 24 atoms): 246 to 776 s each on 16 vCPUs (AMD EPYC, Intel Xeon).", "a search of the faces with the learned potential PET-MAD, 4 runs (36 to 72 atoms): 166 to 527 s each on 16 vCPUs (AMD EPYC, Intel Xeon).", "a film's r²SCAN+rVV10 relaxation in VASP, with steps from PET-MAD, 22 runs (36 to 72 atoms): 453 to 2,392 s each on 16 vCPUs (AMD EPYC, Intel Xeon).", "relaxations with the learned potential PET-MAD, 13 runs (36 to 72 atoms): 29 to 201 s each on 8 vCPUs (AMD EPYC, Intel Xeon).", "a film's single points in VASP, in r²SCAN+rVV10, r²SCAN, PBEsol and the LDA, with Bader's charges by critic2 (72 atoms): 1,331 s on 16 vCPUs (Intel Xeon).", "a film's one-shot HSE06 single point in VASP, after one in r²SCAN+rVV10 (72 atoms): 871 s on 16 vCPUs (Intel Xeon).", "a film's HSE06 single point in VASP, after one in r²SCAN+rVV10 (72 atoms): 6,816 s on 32 vCPUs (AMD EPYC).", "a crystal's single points in VASP, in r²SCAN+rVV10, r²SCAN, PBEsol and the LDA, with Bader's charges by critic2 (24 atoms): 400 s on 8 vCPUs (Intel Xeon).", "a crystal's one-shot HSE06 single point in VASP, after one in r²SCAN+rVV10 (24 atoms): 194 s on 16 vCPUs (Intel Xeon).", "a crystal's HSE06 single point in VASP, after one in r²SCAN+rVV10, 3 runs (12 to 24 atoms): 929 to 1,263 s each on 32 vCPUs (AMD EPYC).", "a crystal's single points in VASP, in r²SCAN+rVV10, r²SCAN, PBEsol and the LDA, with Bader's charges by critic2, 2 runs (12 atoms): 169 to 322 s each on 16 vCPUs (AMD EPYC).", "a crystal's one-shot HSE06 single point in VASP, after one in r²SCAN+rVV10, 2 runs (12 atoms): 174 to 210 s each on 8 vCPUs (AMD EPYC)."]}